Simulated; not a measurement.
{"formula": "Cs3Rb3NiF8", "space_group": "R-3m", "property": "magnetic ground state among collinear orders", "method": {"name": "r²SCAN+U (U = 2.4 eV on Ni)", "program": "dft", "known_error": "On oxides and halides with a U in our tests, it told rightly whether a magnet has a net moment or is an antiferromagnet in 158 of 184, missed measured ordered moments by 0.3 μB on average, and gave an order to 10 of 11 that really have none. Its competing phases and elements may have used any of our builds. Put on one zero, their energies agreed within 0.13 meV per atom in nine of ten, but about one magnetic run in fifty ended in another state."}, "notes": ["The moments are spins alone, and a site's is that within a sphere whose radius is about 0.4 of its atom's shortest bond.", "In our tests on five chlorides and bromides, the gap in r²SCAN with a U was up to 1.5 eV too narrow. We have tested no fluoride, whose gap may be several eV too narrow."], "caution": "Some of these results are doubtful; see the notes after them.", "structure": {"cell": {"a": 7.861, "c": 19.955}, "sites": [["Cs", "9d", 0.5, 0, 0.5], ["Rb", "9e", 0.5, 0, 0], ["Ni", "3a", 0, 0, 0], ["F", "6c", 0, 0, 0.2568], ["F", "18h", 0.1254, 0.8746, 0.0589]], "relaxed_in": "r²SCAN+U (U = 2.4 eV on Ni)", "starting_structure": "a calculated one from the Alexandria database"}, "values": {"magnetic_order": "ferromagnetic", "kind_of_order_is_decided_in_this_method": false, "net_moment_μB_per_formula_unit": 2.0, "magnetisation_T": 0.065, "site_moments_μB": {"Ni": 1.77}}, "ground_state": {"method": "r²SCAN+U", "program": "dft", "energy_above_hull_meV_per_atom": 59}, "notes_on_the_results": {"notes": ["The magnetic order is undecided, since the lowest states are too close to rank with confidence. One of them has opposed spins and no net moment, and the values are for another. The spins lie 7.9 Å or more apart and hardly couple, so they would be paramagnetic at all but the lowest temperatures.", "This is the lowest state found from five collinear starts. With the full k-points, and relaxed only where that promised a gain, the best other state, in which the share of Ni–Ni pairs that are opposed is none at 7.86 Å and all at 8.05 Å, lies within 0.1 meV per Ni of it."]}}